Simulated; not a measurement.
{"formula": "HfCr2", "space_group": "Fd-3m", "property": "plasma frequency and Fermi velocity", "method": {"name": "r²SCAN", "program": "The DFT code and BoltzTraP2 26.3.1", "known_error": "In our tests on 28 metals, its plasma frequencies missed the measured ones by 13% in the median and were mostly too high, most of all in the magnets Fe and FeSn, at 1.7 and 2.6 times the measured."}, "notes": ["BoltzTraP2 interpolated the bands from 686 irreducible k-points. The sums over the Fermi surface are at 300 K, without spin–orbit coupling, averaged over magnetic domains. The plasma frequency is Drude's, unscreened. All electrons are taken to have one mean free path λ, which isn't calculated. Correlations that make electrons heavier are left out.", "These are the figures of the magnetic order that is given, and can change much with that order.", "The remaining notes are on the crystal's structure and ground state.", "r²SCAN puts the magnetic metals Cr, Fe and Co too low in energy beside many of their compounds, so one that has been made can seem unstable, most of all where that element is among its competing phases.", "r²SCAN can give a metal moments that are too large, or that the real one lacks, and can choose the wrong order."], "caution": "The crystal's structure or ground state is in some doubt; see the notes after the results.", "structure": {"origin_choice": 2, "cell": {"a": 7.224}, "sites": [["Hf", "8a", 0.125, 0.125, 0.125], ["Cr", "16d", 0.5, 0.5, 0.5]], "relaxed_in": "r²SCAN", "starting_structure": "a calculated one from the Materials Project"}, "values": {"plasma_frequency_eV": 1.79, "rms_fermi_velocity_1e5_m_per_s": 2.19, "resistivity_times_mean_free_path_1e-16_ohm_m2": 35.8}, "ground_state": {"method": "r²SCAN", "program": "dft", "energy_above_hull_meV_per_atom": 85, "magnetic_order": "antiferromagnetic"}, "notes_on_the_results": {"notes": ["On their own k-mesh, these sums have 0.40 states per eV and atom at the Fermi level.", "The remaining notes are on the crystal's structure and ground state.", "In its magnetic order, a distortion strains the crystal by up to 2.7% and shifts atoms by up to 0.03 Å, which is averaged out in the structure that is given."]}, "run_times": {"this_property": ["r²SCAN single point with band energies, 8 runs (12 atoms, 490 k-points, spin-polarised): from 51 s (bands at 50 k-points) to 1.9 min (bands at 320 k-points) on 16 vCPUs (AMD EPYC), summing to 13 min.", "BoltzTraP2, band interpolation and Boltzmann transport, 4 runs (12 atoms): from 5 s (18 bands, 275 irreducible k-points) to 9 s (18 bands, 686 irreducible k-points) on 4 vCPUs (Intel Xeon), summing to 26 s.", "Together these used 3.4 vCPU-hours."]}}